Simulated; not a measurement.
{"formula": "La2MgTiO6", "space_group": "P2_1/c", "property": "lattice thermal conductivity", "of": {"temperature_K": 600}, "method": {"name": "the phonons' Boltzmann equation with three-phonon, four-phonon and isotope scattering, and wave-like tunnelling between branches, on forces from r²SCAN", "program": "The DFT code, phono3py 4.13 and FourPhonon 1.3, with our own scripts for the force constants", "known_error": "In our test of r²SCAN near 300 K on 7 crystals with such strongly damped phonons, it was typically a factor of 1.4 from the measured value, and mostly too low."}, "notes": ["The conductivity is a mean over directions, for the perfect lattice as it is at 0 K, whether or not that survives to this temperature.", "The force constants were fitted to the forces in 70 randomly displaced supercells, with Born charges found by perturbation theory with r²SCAN.", "The strongest bonds set the cubic forces' share, which says little of a loosely held atom.", "The carriers' medians are weighted by the heat that each mode carries, and that of the free path needn't be the product of the other two. These medians follow whichever modes still carry the heat, so more scattering can raise them.", "Branches are counted from the lowest at each wavevector.", "The phonons' mesh has 405 wavevectors, and a listed mode's share of the heat is that of all its equivalent wavevectors together. The modes nearest Γ also stand for the longer waves that the mesh misses, so their shares, and those of the lowest frequencies, depend on the mesh.", "Tunnelling between branches is in the conductivity, and is left out of the shares of the heat and of the medians.", "The grains' walls are taken to scatter every phonon. The values by axis within one grain have the bulk crystal's tunnelling.", "Wavevectors q are in the reciprocal axes of the conventional cell.", "The remaining notes are on the crystal's structure and ground state.", "In a wide-gap oxide of Ti, V, Nb, Ta, Mo or W, the gap in r²SCAN is typically 0 to 15% below the measured edge of absorption, by our tests."], "caution": "Some of these results are doubtful; see the notes after them.", "values": {"conductivity_W_per_m_K": 2.4, "conductivity_by_axis_W_per_m_K": {"a": 2.6, "b": 2.2, "c": 2.6}, "principal_conductivities_W_per_m_K": [2.2, 2.4, 2.7], "isotopically_pure_conductivity_W_per_m_K": 2.4, "conductivity_in_100_nm_grains_W_per_m_K": 2.0, "conductivity_by_axis_within_one_100_nm_grain_W_per_m_K": {"a": 2.1, "b": 1.9, "c": 2.1}, "frequency_below_which_heat_is_carried_in_100_nm_grains_cm-1": {"50%": 65, "90%": 361}, "percent_of_heat_by_the_lowest_three_branches_in_100_nm_grains": 68, "lattice_thermal_diffusivity_mm2_per_s": 0.77, "isochoric_heat_capacity_MJ_per_m3_K": 3.18, "heat_carriers": {"median_free_path_nm": 27, "median_speed_km_per_s": 3.3, "median_lifetime_ps": 6.8, "percent_of_heat_capacity_that_carries_half_the_heat": 0.25}, "frequency_below_which_heat_is_carried_cm-1": {"50%": 56, "90%": 307}, "percent_of_heat_by_frequency_cm-1": {"0 to 50": 36, "50 to 100": 43, "100 to 150": 4, "150 to 200": 2, "200 to 250": 3, "250 to 300": 2, "300 to 350": 2, "350 to 400": 3, "400 to 450": 2, "over 450": 3}, "percent_of_heat_by_branch": {"1": 24, "2": 29, "3": 23, "4": 1, "5": 1, "6": 1, "7 to 60": 21}, "modes_that_carry_the_most_heat": [{"branch": 3, "at": "q = (1/9, 0, −1/5)", "equivalent_wavevectors": 2, "frequency_cm-1": 53, "speed_km_per_s": 6.5, "lifetime_ps": 13, "percent_of_heat": 5.1}, {"branch": 3, "at": "q = (1/9, 0, 0)", "equivalent_wavevectors": 2, "frequency_cm-1": 56, "speed_km_per_s": 6.3, "lifetime_ps": 12, "percent_of_heat": 4.5}, {"branch": 2, "at": "q = (0, 1/9, 0)", "equivalent_wavevectors": 2, "frequency_cm-1": 27, "speed_km_per_s": 4.0, "lifetime_ps": 32, "percent_of_heat": 4.1}, {"branch": 1, "at": "q = (0, 0, 1/5)", "equivalent_wavevectors": 2, "frequency_cm-1": 33, "speed_km_per_s": 3.7, "lifetime_ps": 22, "percent_of_heat": 3.0}, {"branch": 3, "at": "q = (1/9, 1/9, −1/5)", "equivalent_wavevectors": 4, "frequency_cm-1": 65, "speed_km_per_s": 5.7, "lifetime_ps": 5.8, "percent_of_heat": 2.9}, {"branch": 3, "at": "q = (0, 0, 1/5)", "equivalent_wavevectors": 2, "frequency_cm-1": 56, "speed_km_per_s": 6.2, "lifetime_ps": 7.7, "percent_of_heat": 2.9}, {"branch": 2, "at": "q = (1/9, 1/9, −1/5)", "equivalent_wavevectors": 4, "frequency_cm-1": 39, "speed_km_per_s": 3.6, "lifetime_ps": 14, "percent_of_heat": 2.7}, {"branch": 1, "at": "q = (1/9, 0, −1/5)", "equivalent_wavevectors": 2, "frequency_cm-1": 29, "speed_km_per_s": 3.7, "lifetime_ps": 21, "percent_of_heat": 2.6}], "heat_capacity_weighted_anharmonic_linewidth_percent_of_frequency": 6.5, "cubic_forces_at_classical_thermal_displacements_percent_of_harmonic": 19, "four_phonon_percent_of_heat_carrying_phonons_scattering": 11, "tunnelling_percent_of_conductivity": 31}, "structure": {"cell": {"a": 5.559, "b": 5.587, "c": 9.624, "beta": 125.19}, "sites": [["La", "4e", 0.2562, 0.032, 0.7495], ["Mg", "2a", 0, 0, 0], ["Ti", "2d", 0.5, 0, 0.5], ["O", "4e", 0.1795, 0.0172, 0.257], ["O", "4e", 0.2635, 0.7087, 0.0404], ["O", "4e", 0.3341, 0.2212, 0.0421]], "relaxed_in": "r²SCAN", "starting_structure": "a measured one from the Crystallography Open Database"}, "ground_state": {"method": "r²SCAN", "program": "dft", "energy_above_hull_meV_per_atom": 0, "magnetic_order": "none"}, "notes_on_the_results": {"notes": ["The direction of the lowest principal value lies along b.", "The conductivity would be 9% higher without four-phonon scattering, and unchanged in the relaxation-time approximation.", "Our own correction for the longest sound waves, which phono3py's mesh samples poorly, gives 14% of the conductivity.", "Tunnelling isn't calculated again for the mean values without four-phonon scattering, with one isotope of each element and in grains, but is held at 0.76 W/(m K).", "By the fitted force constants, the lowest optical mode at Γ is 87 cm⁻¹, moving the atoms mostly along b, with 88% of its kinetic energy on La and 12% on O; and the lowest mode of the waves that double the cell, at q = (0, 0, 1/2), is 68 cm⁻¹, moving the atoms mostly along b, with 82% of its kinetic energy on La and 11% on O.", "At 600 K its phonons are strongly damped. Heat then also shifts their frequencies, which is left out, and can change the value by a third or more.", "A separate calculation of its harmonic spectrum, by frozen waves, found no imaginary mode at its own wavevectors."]}, "run_times": {"this_property": ["Drawing of randomly displaced supercells: 2 s on 4 vCPUs (Intel Xeon).", "r²SCAN single point, 68 runs: from 11 s (60 atoms, 2×2×2 k-mesh) to 74 s (100 atoms, 6 k-points) on 16 vCPUs (AMD EPYC), summing to 22 min.", "r²SCAN single point, 6 runs (60 atoms, 6 k-points): 29 to 33 s each on 4 vCPUs (AMD EPYC), summing to 3.1 min.", "r²SCAN DFPT permittivity and Born charges with their ground state (20 atoms, 36 k-points, further k-points of its own for the field's response): 30 s on 16 vCPUs (AMD EPYC).", "phono3py and FourPhonon, phonon Boltzmann transport with three-phonon scattering and randomly sampled four-phonon processes, after a fit of force constants to given forces (20 atoms, 405 three-phonon q-points): 5.4 min on 16 vCPUs (Intel Xeon).", "Together these used 7.7 vCPU-hours."]}}